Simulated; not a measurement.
{"formula": "KV5S8", "space_group": "Cm", "property": "relaxed structure and formation energy", "method": {"name": "r²SCAN", "program": "dft", "known_error": "On compounds other than oxides and halides in our tests, it missed measured formation enthalpies by 0.06 eV per atom and volumes by 1.6% on average. Its competing phases and elements may have used one too. Put on one zero, their energies agreed within 0.13 meV per atom in nine of ten, but about one magnetic run in fifty ended in another state."}, "notes": ["A learned potential took the relaxation's first steps, and DFT finished it. No distortion of lower symmetry was looked for, except any that an order of spins or orbitals brings, so the crystal may be unstable against one.", "The hull is built from a list of measured and predicted phases of these elements, in the same method. Most of those were relaxed by a learned potential and then loosely by DFT, which in a few left the potential's cell as it was.", "In our tests the cohesive energies of 22 transition metals missed by 0.4 eV per atom on average, and a compound carries its elements' errors in proportion.", "A label such as V1 counts that element's sites, in the structure's order.", "The formation energy is relative to bcc K, bcc V and orthorhombic S₈.", "r²SCAN can choose the wrong magnetic order, or give one to a crystal that really has none."], "caution": "Some of these results are doubtful; see the notes after them.", "values": {"formation_energy_eV_per_atom": -1.296, "energy_above_hull_meV_per_atom": 0, "cohesive_energy_eV_per_atom": 4.71, "band_gap_eV": 0.28, "gap_is_direct": false, "least_direct_gap_eV": 0.38, "density_g_per_cm3": 3.57, "volume_Å3_per_atom": 18.3, "magnetic_order": "ferrimagnetic", "kind_of_order_is_decided_in_this_method": true, "net_moment_μB_per_formula_unit": 2.0, "dimensions_of_bonding": 3, "is_polar": true, "nearest_neighbours_Å": {"V–S": 2.29, "K–S": 3.25}, "neighbours": {"K": "10 S at 3.25 to 3.53 Å and 2 K at 3.50 Å", "V1, V2 and V4": "6 S at 2.29 to 2.55 Å and 3 V at 3.08 to 3.11 Å [VS₆ octahedron, uneven bonds, angles 83 to 98°]", "V3": "6 S at 2.34 to 2.51 Å and 2 V at 3.11 Å [VS₆ octahedron, angles 85 to 96°]", "V5": "6 S at 2.37 to 2.55 Å and 1 V at 3.08 Å [VS₆ octahedron, angles 84 to 96°]", "S1 and S8": "4 V at 2.31 to 2.53 Å and 1 K at 3.47 to 3.53 Å", "S2 and S7": "5 V at 2.47 to 2.55 Å", "S3, S5 and S6": "3 V at 2.29 to 2.39 Å and 2 K at 3.25 to 3.42 Å", "S4": "3 V (2 at 2.37 and 1 at 2.51 Å) and 2 K at 3.25 Å"}, "lowest_mixture_of_other_formulas": [{"formula": "V3S4", "space_group": "C2/m", "share_of_atoms": 0.6, "formation_energy_eV_per_atom": -1.304, "structure_is_from": "the Materials Project"}, {"formula": "KV3S6", "space_group": "P-62m", "share_of_atoms": 0.286, "formation_energy_eV_per_atom": -1.219, "structure_is_from": "our own calculations"}, {"formula": "K3VS4", "space_group": "Pnma", "share_of_atoms": 0.114, "formation_energy_eV_per_atom": -1.391, "structure_is_from": "the Materials Project"}], "energy_above_that_mixture_meV_per_atom": -7}, "structure": {"cell": {"a": 17.658, "b": 3.504, "c": 8.584, "beta": 105.26}, "sites": [["K", "2a", 0, 0, 0], ["V", "2a", 0.1521, 0, 0.4851], ["V", "2a", 0.2143, 0, 0.8561], ["V", "2a", 0.5082, 0, 0.4981], ["V", "2a", 0.792, 0, 0.1544], ["V", "2a", 0.8456, 0, 0.5263], ["S", "2a", 0.0771, 0, 0.6681], ["S", "2a", 0.2616, 0, 0.3439], ["S", "2a", 0.3403, 0, 0.0163], ["S", "2a", 0.4187, 0, 0.6813], ["S", "2a", 0.5866, 0, 0.3161], ["S", "2a", 0.6655, 0, 0.993], ["S", "2a", 0.7388, 0, 0.6634], ["S", "2a", 0.9266, 0, 0.3447]], "relaxed_in": "r²SCAN", "before_relaxation": {"source": "a calculated one from the Materials Project", "space_group": "C2/m", "cell": {"a": 17.452, "b": 3.312, "c": 8.785, "beta": 104.05}, "sites": [["K", "2a", 0, 0, 0], ["V", "2d", 0, 0.5, 0.5], ["V", "4i", 0.147, 0, 0.4865], ["V", "4i", 0.2078, 0, 0.8335], ["S", "4i", 0.0739, 0, 0.6677], ["S", "4i", 0.2602, 0, 0.3497], ["S", "4i", 0.3347, 0, 0.0078], ["S", "4i", 0.4164, 0, 0.6835]]}}, "notes_on_the_results": {"notes": ["The crystal's relaxation began in space group C2/m with 14 atoms in the primitive cell, and didn't keep that symmetry.", "Through their 6 S, V1 and V5 each share a face with 1 V, edges with 6 V, and corners with 4 V (V–S–V 127 to 134°). Through their 6 S, V2 and V4 each share a face with 1 V, edges with 4 V, and corners with 6 V (V–S–V 127 to 134°). Through its 6 S, V3 shares edges with 6 V, and corners with 4 V (V–S–V 129 to 133°). That count leaves out K.", "Without a learned potential's first steps, DFT ends in a similar structure, which isn't clearly lower.", "Another structure of this formula, one from the Materials Project in space group C2/m, lies 7 meV per atom above the crystal.", "The relaxed crystal is itself among the listed phases, one from our own calculations.", "Against the structure on which the magnetic orders were first compared, the lowest one's relaxation shifts atoms by up to 0.13 Å.", "The band gap runs from the top of the valence bands at the zone-boundary point k = (1, 0, −0.5) in the minority spin to the bottom of the conduction bands at the zone-boundary point k = (1, 0, 0) in the other. The least direct gap within one spin lies at the zone-boundary point k = (1, 0, 0). Here k is in the reciprocal axes of the conventional cell.", "Calculated moments can open a gap as narrow as this crystal's in one that is really a metal, as r²SCAN's do in TaSe₂, though a real gap may also be wider."]}, "run_times": {"relaxation_and_ground_state": ["r²SCAN single point, 2 runs (14 atoms, 60 k-points, spin-polarised): 18 to 34 s each on 4 vCPUs (AMD EPYC).", "r²SCAN single point, 73 runs: from 7 s (14 atoms, 192 k-points, light settings) to 95 s (28 atoms, 240 k-points, spin-polarised) on 16 vCPUs (AMD EPYC), summing to 29 min.", "r²SCAN relaxation, 21 runs (spin-polarised): from 16 s (14 atoms, 60 k-points, 6 steps) to 3.6 min (28 atoms, 96 k-points, 6 steps) on 16 vCPUs (AMD EPYC), summing to 19 min.", "r²SCAN single point with band energies, 2 runs (14 atoms, 192 k-points, spin-polarised): 20 s (bands at 19 k-points) and 46 s (bands at 156 k-points) on 16 vCPUs.", "Together these used 13 vCPU-hours."]}}